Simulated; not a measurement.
{"formula": "RaLaBr5", "space_group": "C2/c", "property": "spin–orbit splittings at the band edges", "method": {"name": "r²SCAN with spin–orbit coupling", "program": "dft", "known_error": "In our tests on 11 semiconductors with no atom heavier than tellurium, r²SCAN's split-off energies were typically 5% under the measured ones (in Carrier and Wei, arXiv:cond-mat/0403409), while its gaps are usually too narrow, and its spin splittings have had only one test against measurement (Sakano et al., arXiv:1205.3005)."}, "notes": ["The bands, and so the gap, were made self-consistent with spin–orbit coupling, with no atom moved.", "The crystal has an inversion, which with time reversal keeps every level twofold, so no band's spins are split.", "Coordinates of k are in the reciprocal axes of the conventional cell.", "The remaining notes are on the crystal's structure and ground state.", "Rough estimates, from structures that learned potentials relaxed, put some other structures of this formula higher, and DFT didn't calculate them.", "Nearly all the compounds of Ra from which the hull is built are copies of like elements' compounds, so a missing competing phase is likelier than usual.", "The gap of a halide in r²SCAN+rVV10 is typically 25 to 35% too narrow, by our tests.", "With spin–orbit coupling a gap in r²SCAN+rVV10 is usually too narrow, so it needn't be nearer the real one than the gap without."], "values": {"r²SCAN_gap_without_the_coupling_eV": 3.59, "r²SCAN_gap_with_the_coupling_eV": 3.45, "valence_top_at": "Γ", "conduction_bottom_at": "zone-boundary point k = (0.5, 0.5, 0)", "valence_spin_splitting_meV": 0, "valence_spin_splitting_coefficient_α_eV_Å": 0, "conduction_spin_splitting_meV": 0, "conduction_spin_splitting_coefficient_α_eV_Å": 0}, "structure": {"cell": {"a": 5.954, "b": 20.851, "c": 7.363, "beta": 92.87}, "sites": [["Ra", "4e", 0, 0.1728, 0.25], ["La", "4e", 0, 0.4216, 0.25], ["Br", "4e", 0, 0.8694, 0.25], ["Br", "8f", 0.0069, 0.3085, 0.9927], ["Br", "8f", 0.2489, 0.4664, 0.6007]], "relaxed_in": "r²SCAN+rVV10", "starting_structure": "a guess, made by putting other elements into another crystal's structure, with its cell estimated from like compounds, by learned potentials and a fit to DFT's volumes"}, "ground_state": {"method": "r²SCAN+rVV10", "program": "dft", "energy_above_hull_meV_per_atom": 1, "magnetic_order": "none"}, "notes_on_the_results": {"notes": ["Without the coupling, neither edge is a threefold level that lies clear of the other bands, so no split-off energy is given."]}, "run_times": {"this_property": ["r²SCAN single point, 2 runs (14 atoms): 25 s (24 k-points) and 52 s (80 k-points) on 4 vCPUs (Intel Xeon).", "r²SCAN single point with band energies, 2 runs (14 atoms, 24 k-points): 12 s (bands at 32 k-points) and 19 s (bands at 81 k-points) on 16 vCPUs (Intel Xeon).", "r²SCAN+SOC single point with band energies (14 atoms, 24 k-points, with a search for the band edges over many further k-points): 12 min on 16 vCPUs (Intel Xeon).", "Together these used 3.5 vCPU-hours."]}}